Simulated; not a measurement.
{"formula": "Hf2ZrGeO8", "space_group": "I-42m", "property": "band gap", "method": {"name": "HSE06, without phonons or spin–orbit coupling, but for the values that name the coupling", "program": "dft"}, "notes": ["HSE06's band edges were sought on its k-mesh, at points where the ground state's bands lie at or near their edges, and where its own levels pointed to a narrower gap. So a place that symmetry doesn't fix is usually taken from those bands, and is only rough.", "The change that spin–orbit coupling makes to the gap is from HSE06 made self-consistent with it.", "Coordinates of k are in the reciprocal axes of the conventional cell."], "values": {"band_gap_eV": 6.01, "gap_type": "indirect", "valence_top_at": "zone-boundary point k = (0, 0, 1)", "conduction_bottom_at": "near k = (0.5, 0, 0)", "least_direct_gap_eV": 6.09, "least_direct_gap_at": "zone-boundary point k = (0, 0, 1)", "band_gap_with_spin_orbit_eV": 5.99, "least_direct_gap_with_spin_orbit_eV": 6.09}, "structure": {"cell": {"a": 4.993, "c": 10.47}, "sites": [["Hf", "4d", 0, 0.5, 0.25], ["Zr", "2a", 0, 0, 0], ["Ge", "2b", 0, 0, 0.5], ["O", "8i", 0.1974, 0.1974, 0.1604], ["O", "8i", 0.2137, 0.2137, 0.4108]], "relaxed_in": "r²SCAN", "starting_structure": "a calculated one, made by putting other elements into a structure from the Materials Project or the Crystallography Open Database and relaxing it with the learned potential PET-OMat"}, "ground_state": {"method": "r²SCAN", "program": "dft", "energy_above_hull_meV_per_atom": 11, "band_gap_eV": 4.82, "band_gap_with_spin_orbit_eV": 4.81, "magnetic_order": "none"}, "notes_on_the_results": {"on_the_method": {"known_error": "In our tests on 19 crystals other than halides to which it gave over 6 eV, HSE06 missed the measured gap, mostly an edge of absorption, by 0.65 eV on average, and was usually too narrow."}}, "run_times": {"this_property": ["HSE06 single point with band energies (12 atoms, 75 k-points, bands at 5 k-points): 21 s on 16 vCPUs (AMD EPYC).", "HSE06 single point (12 atoms, 32 k-points): 16 s on 16 vCPUs (Intel Xeon).", "HSE06+SOC single point (12 atoms, 32 k-points): 36 s on 16 vCPUs (AMD EPYC).", "Together these used 19 vCPU-minutes."]}}